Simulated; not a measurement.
{"property": "core-level binding energies and their shifts (XPS)", "surface": "Ru(0001), with a quarter layer of O in hcp hollows (2×2)", "species": "benzaldehyde (benzaldehyde), adsorbed whole. Its O is bonded to 1 Ru of the surface; 5 of its C are each bonded to 1 Ru of the surface; 1 of its C is bonded to 1 O of the surface; 1 of its C is bonded to 2 Ru of the surface. Within the slab 2 Ru–O bonds opened and 1 Ru–O bond formed.", "structure_from": "r²SCAN+rVV10 in our DFT code relaxed it, after a search with a learned potential. It's the lowest structure found in which the adsorbate stays whole, and its reactions, which may lead lower, weren't searched for. In that functional it lies at -1.89 eV from the clean slab and the free adsorbate.", "series": ["Core levels after adsorption of aldehydes and ketones on Ru(0001), with a quarter layer of O in hcp hollows (2×2), changing the groups on the carbonyl", "Core levels after adsorption of substituted benzenes on Ru(0001), with a quarter layer of O in hcp hollows (2×2), changing the substituent", "Core levels after adsorption of benzaldehyde on metals with adsorbed O, changing the metal, with its usual cover of O", "Core levels after adsorption of benzaldehyde on the metals, nitrides and oxides that meet in selective deposition, changing the surface", "Core levels after adsorption of benzaldehyde on Ru(0001), changing how the surface is ended"], "slab": "The slab was cut from the bulk crystal, with 4 atomic layers. The lowest 2 are held at the bulk's places. Here its cell has 64 Ru, 5 O, 7 C and 6 H in all, on 1.01 nm², which makes 0.99 of the added species per nm².", "definition": "A binding energy is the energy that takes one electron out of that atom's core shell, with the other electrons relaxed and the nuclei held, as in the main line of an X-ray photoelectron spectrum (XPS). It counts from the Fermi level. For a shift from a gas, the clean face's work function is added. A shift is this line less the other, so that a positive one is a higher binding energy. Its initial-state part is the change in the depth of the shell's Kohn–Sham level without a hole, and its final-state part is the rest, which is negative where the hole is better screened. Satellites, multiplets and vibrations are left out.", "method": "Plane-wave PAW DFT in VASP 6.6.1, in r²SCAN, RPBE and PBEsol, all on that one structure, with a cutoff of 450 eV, real-space projectors, Gaussian smearing of 0.15 eV, a shifted 3×3 mesh, and the Coulomb kernel cut off across the vacuum. The PAW files are Ru, O, C and H. Each energy is the difference of two self-consistent total energies, with and without the hole (ΔSCF). The hole is spherical and has no spin, and the rest of the core is frozen. The runs have no spin. The electron goes to the Fermi level. Our own classical correction, for a charge and its mirror image with the calculated dipole, takes out the repulsion of the hole's periodic images. Charges are Bader's, from critic2, and count the hole's own. They're only a rough guide to a shift, since a hole makes its atom's basin swell, and the border between two atoms of one element moves easily. So a species' gain of Bader electrons overstates what the hole draws from the slab, most of all where its atom is bonded to the surface. A bond here is a distance within about 0.4 Å of the sum of two covalent radii.", "scale": "The calculation gives only differences, so each functional is made to match one measured line of each element, which no shift depends on: O 1s at 539.9 eV in H2O gas (as given by Ozaki et al., 2016); C 1s at 290.84 eV in CH4 gas (as given by Wang and Chong, 2025); Ru 3d5/2 at 280 eV from the Fermi level in ruthenium (as given by the X-Ray Data Booklet).", "known_errors": "Our lab check was on faces of metals, clean and with atoms or small molecules. r²SCAN missed 19 measured shifts of the substrate's own top atoms by 0.07 eV on average, or 20% of their mean size (RPBE by 0.06 eV and PBEsol by 0.06 eV), and by 0.1 at most, and had the right sign in 15 of the 15 of 0.2 eV or more. It missed 34 binding energies by 0.20 eV on average, or 0.05% (RPBE by 0.26 eV and PBEsol by 0.27 eV), and by 0.7 at most. In a change of those from one species or surface to another it missed by 0.29 eV, or 23% of the changes' mean size. That met our own marks. It had no case like this one, with such a species on this sort of substrate, so these values' errors may be larger. On the molecules by which we chose the PAW files, r²SCAN's shifts differed on average from those of all-electron PySCF, whose whole core relaxes, by 0.03 eV for O (2%; 8 molecules; 0.05 eV in the final-state part alone), 0.05 eV for C (1%; 10 molecules; 0.03 eV in the final-state part alone) and 0.34 eV for Ru (5%; 3 molecules; 0.07 eV in the final-state part alone). In tests on Al, Cu or Ru, a line moved by 0.02 eV on average and 0.07 at most with the holes twice as far apart, at the same coverage (6 holes, in PBEsol); by 0.01 eV on average and 0.02 at most with a finer k-mesh (6 holes, in PBEsol); by 0.04 eV on average and 0.14 at most with a cutoff of 600 eV and exact projectors (6 holes, in r²SCAN). At the top of a tall species the holes' distance moved one by 0.11 eV. No thicker slab of a metal was tested. No shift of a surface species from a free molecule was checked against measurements, and such a one also has the error of the face's vacuum level. The lines are for this coverage, and include the field of the species in the other cells. In three PBEsol tests outside metals, a quarter of the coverage moved a line by 0.14 to 0.37 eV, or 14 to 27% of the species' change to the vacuum level. A line also depends on its structure: bonds 0.02 Å shorter moved one molecule's Hf 4f by 0.22 eV.", "not_calculated": "The lines of 1 further sort of atom in or beside the species.", "substrate": {"about": "Its own lines are of a hole in a supercell of 96 atoms of the bulk crystal, at the slab's calculated lattice. The scales' crystals have lattices of their own, so even a pure metal's line can differ a little from the one that sets its scale.", "binding_energy_eV": {"Ru 3d5/2": {"r²SCAN": 279.99, "RPBE": 280.0, "PBEsol": 279.99}}, "clean_face's_work_function_eV": {"r²SCAN": 5.21, "RPBE": 5.02, "PBEsol": 5.3}, "work_function_with_the_species_in_r²SCAN_eV": 4.46}, "lines": [{"line": "O 1s", "atom": "O1", "which_is": "O in benzaldehyde, bonded to C, and to Ru of the surface", "atoms_like_it_with_itself": 1, "bond_lengths_ang": {"C": [1.32], "surface Ru": [2.03]}, "height_over_the_clean_face's_outermost_heavy_atom_ang": 0.8, "binding_energy_eV": {"r²SCAN": 530.32, "RPBE": 530.37, "PBEsol": 530.52}, "shifts": [{"from": "free benzaldehyde's O bonded to C", "eV": {"r²SCAN": -1.87, "RPBE": -1.92, "PBEsol": -1.67}, "initial-state_part_in_r²SCAN_eV": 1.15, "final-state_part_in_r²SCAN_eV": -3.02}], "in_r²SCAN": {"bader_charge_without_and_with_the_hole_e": [-1.09, -0.7], "species'_gain_of_bader_electrons_with_the_hole": 0.74, "correction_for_the_hole's_images_already_included_eV": -0.01}}, {"line": "C 1s", "atom": "C2", "which_is": "C in benzaldehyde, bonded to H and 2 C, and to Ru of the surface", "atoms_like_it_with_itself": 4, "bond_lengths_ang": {"H": [1.09], "C": [1.44, 1.46], "surface Ru": [2.17]}, "height_over_the_clean_face's_outermost_heavy_atom_ang": 1.0, "binding_energy_eV": {"r²SCAN": 283.91, "RPBE": 283.95, "PBEsol": 284.05}, "shifts": [{"from": "free benzaldehyde's C bonded to H and 2 C (the one at 290.63 eV in r²SCAN, 1.38 and 1.40 Å from its heavy neighbours)", "eV": {"r²SCAN": -1.52, "RPBE": -1.55, "PBEsol": -1.36}, "initial-state_part_in_r²SCAN_eV": 1.18, "final-state_part_in_r²SCAN_eV": -2.7}], "in_r²SCAN": {"bader_charge_without_and_with_the_hole_e": [-0.11, -1.21], "species'_gain_of_bader_electrons_with_the_hole": 0.87, "range_of_the_like_atoms'_initial-state_shifts_from_this_one_eV": [-0.27, 0.37], "correction_for_the_hole's_images_already_included_eV": -0.01}}, {"line": "C 1s", "atom": "C3", "which_is": "C in benzaldehyde, bonded to 3 C, and to 2 Ru of the surface", "atoms_like_it_with_itself": 1, "bond_lengths_ang": {"C": [1.44, 1.44, 1.52], "surface Ru": [2.43, 2.55]}, "height_over_the_clean_face's_outermost_heavy_atom_ang": 1.0, "binding_energy_eV": {"r²SCAN": 284.35, "RPBE": 284.37, "PBEsol": 284.53}, "shifts": [{"from": "free benzaldehyde's C bonded to 3 C", "eV": {"r²SCAN": -1.22, "RPBE": -1.27, "PBEsol": -1.06}, "initial-state_part_in_r²SCAN_eV": 1.74, "final-state_part_in_r²SCAN_eV": -2.96}], "in_r²SCAN": {"bader_charge_without_and_with_the_hole_e": [-0.16, -1.17], "species'_gain_of_bader_electrons_with_the_hole": 0.88, "correction_for_the_hole's_images_already_included_eV": 0.0}}, {"line": "C 1s", "atom": "C4", "which_is": "C in benzaldehyde, bonded to H, O and C, and to Ru of the surface", "atoms_like_it_with_itself": 1, "bond_lengths_ang": {"H": [1.09], "O": [1.32], "C": [1.44], "surface Ru": [2.35]}, "height_over_the_clean_face's_outermost_heavy_atom_ang": 1.0, "binding_energy_eV": {"r²SCAN": 285.17, "RPBE": 285.16, "PBEsol": 285.28}, "shifts": [{"from": "free benzaldehyde's C bonded to H, O and C", "eV": {"r²SCAN": -2.65, "RPBE": -2.61, "PBEsol": -2.4}, "initial-state_part_in_r²SCAN_eV": 0.77, "final-state_part_in_r²SCAN_eV": -3.42}], "in_r²SCAN": {"bader_charge_without_and_with_the_hole_e": [0.62, -0.53], "species'_gain_of_bader_electrons_with_the_hole": 0.88, "correction_for_the_hole's_images_already_included_eV": 0.0}}, {"line": "C 1s", "atom": "C5", "which_is": "C in benzaldehyde, bonded to H and 2 C, and to O of the surface", "atoms_like_it_with_itself": 1, "bond_lengths_ang": {"H": [1.1], "C": [1.51, 1.52], "surface O": [1.45]}, "height_over_the_clean_face's_outermost_heavy_atom_ang": 1.3, "binding_energy_eV": {"r²SCAN": 285.82, "RPBE": 285.8, "PBEsol": 285.87}, "shifts": [{"from": "free benzaldehyde's C bonded to H and 2 C (the one at 290.79 eV in r²SCAN, 1.39 and 1.39 Å from its heavy neighbours)", "eV": {"r²SCAN": 0.24, "RPBE": 0.15, "PBEsol": 0.31}, "initial-state_part_in_r²SCAN_eV": 2.31, "final-state_part_in_r²SCAN_eV": -2.07}], "in_r²SCAN": {"bader_charge_without_and_with_the_hole_e": [0.51, -0.59], "species'_gain_of_bader_electrons_with_the_hole": 1.12, "correction_for_the_hole's_images_already_included_eV": -0.02}}, {"line": "Ru 3d5/2", "atom": "Ru6", "which_is": "surface Ru bonded to O and 9 Ru, and to 2 C of the species", "atoms_like_it_with_itself": 1, "bond_lengths_ang": {"O": [2.11], "Ru": "2.61 to 2.84", "species C": [2.35, 2.43]}, "height_over_the_clean_face's_outermost_heavy_atom_ang": -1.0, "binding_energy_eV": {"r²SCAN": 280.0, "RPBE": 280.01, "PBEsol": 280.02}, "shifts": [{"from": "the substrate's own line", "eV": {"r²SCAN": 0.01, "RPBE": 0.02, "PBEsol": 0.03}, "initial-state_part_in_r²SCAN_eV": 0.04, "final-state_part_in_r²SCAN_eV": -0.03}], "in_r²SCAN": {"bader_charge_without_and_with_the_hole_e": [0.24, -0.07], "correction_for_the_hole's_images_already_included_eV": 0.0}}, {"line": "O 1s", "atom": "O7", "which_is": "surface O bonded to 2 Ru, and to C of the species", "atoms_like_it_with_itself": 1, "bond_lengths_ang": {"Ru": [2.11, 2.16], "species C": [1.45]}, "height_over_the_clean_face's_outermost_heavy_atom_ang": 0.6, "binding_energy_eV": {"r²SCAN": 530.47, "RPBE": 530.54, "PBEsol": 530.75}, "in_r²SCAN": {"bader_charge_without_and_with_the_hole_e": [-1.01, -0.69], "correction_for_the_hole's_images_already_included_eV": -0.01}}, {"line": "Ru 3d5/2", "atom": "Ru8", "which_is": "surface Ru bonded to 9 Ru, and to 2 C of the species", "atoms_like_it_with_itself": 2, "bond_lengths_ang": {"Ru": "2.62 to 2.77", "species C": [2.38, 2.46]}, "height_over_the_clean_face's_outermost_heavy_atom_ang": -1.1, "binding_energy_eV": {"r²SCAN": 279.56, "RPBE": 279.6, "PBEsol": 279.62}, "shifts": [{"from": "the substrate's own line", "eV": {"r²SCAN": -0.44, "RPBE": -0.4, "PBEsol": -0.37}, "initial-state_part_in_r²SCAN_eV": -0.41, "final-state_part_in_r²SCAN_eV": -0.03}], "in_r²SCAN": {"bader_charge_without_and_with_the_hole_e": [0.07, -0.22], "range_of_the_like_atoms'_initial-state_shifts_from_this_one_eV": [0.0, 0.24], "correction_for_the_hole's_images_already_included_eV": 0.0}}, {"line": "Ru 3d5/2", "atom": "Ru9", "which_is": "surface Ru bonded to 9 Ru, and to O of the species", "atoms_like_it_with_itself": 1, "bond_lengths_ang": {"Ru": "2.56 to 2.73", "species O": [2.03]}, "height_over_the_clean_face's_outermost_heavy_atom_ang": -1.2, "binding_energy_eV": {"r²SCAN": 279.91, "RPBE": 279.93, "PBEsol": 279.95}, "shifts": [{"from": "the substrate's own line", "eV": {"r²SCAN": -0.08, "RPBE": -0.06, "PBEsol": -0.04}, "initial-state_part_in_r²SCAN_eV": -0.03, "final-state_part_in_r²SCAN_eV": -0.05}], "in_r²SCAN": {"bader_charge_without_and_with_the_hole_e": [0.25, -0.07], "correction_for_the_hole's_images_already_included_eV": 0.0}}], "agreement_of_the_functionals": {"shifts_whose_sign_they_agree_on": 6, "shifts_whose_sign_they_disagree_on": 0, "other_shifts_within_0.1_eV_of_zero_in_one_or_more": 2, "their_mean_span": "0.15 eV, or 15% of the shifts' mean size"}, "clean_face's_top_atoms'_binding_energies_in_r²SCAN_eV": ["O bonded to 3 Ru, 0.0 Å deep: 530.12", "Ru bonded to O and 9 Ru, 1.1 Å deep: 280.10", "Ru bonded to 9 Ru, 1.2 Å deep: 279.49", "Ru bonded to 12 Ru, 3.2 Å deep: 280.20"], "structure": {"about": "In Å, with z along the outward normal. The atoms with lines are numbered, and the rest of the species and the slab's nearest atoms follow.", "cell_ang": [[10.788, 0.0, 0.0], [-5.394, 9.343, 0.0], [0.0, 0.0, 20.0]], "atoms": ["O1 0.00 0.00 0.00", "C2 -2.85 0.12 0.14", "C3 -2.11 -1.11 0.15", "C4 -0.67 -1.12 0.15", "C5 -2.78 -2.43 0.48", "Ru6 -1.26 -2.28 -1.81", "O7 -2.03 -3.45 -0.22", "Ru8 -5.28 0.04 -1.95", "Ru9 0.04 0.07 -2.03", "C -4.30 0.09 0.23", "C -4.97 -1.15 0.19", "C -4.23 -2.40 0.06", "H -0.17 -1.95 0.66", "H -2.32 1.00 0.51", "H -4.82 0.97 0.62", "H -6.01 -1.18 0.49", "H -4.79 -3.27 0.43", "H -2.68 -2.66 1.56", "Ru -4.09 -2.30 -2.07", "Ru -2.63 -4.50 -2.00", "Ru -2.65 0.12 -2.02", "O 2.72 -1.48 -0.83", "Ru 0.06 -1.49 -4.06", "Ru 1.42 0.87 -4.03", "Ru -1.30 0.87 -4.07", "Ru 1.34 -2.33 -1.97", "Ru -3.99 0.88 -4.06", "Ru 0.09 -4.51 -1.98", "Ru -5.37 -1.47 -4.10", "Ru -6.68 0.86 -4.01", "O -5.35 3.20 -0.81", "Ru -1.28 -3.80 -4.07", "Ru 2.76 0.18 -1.94", "Ru -1.38 2.40 -1.98", "Ru 1.49 2.39 -1.95", "Ru -6.67 -2.31 -2.00", "Ru -3.92 2.41 -1.98", "Ru -2.63 -1.49 -4.08", "Ru -6.76 2.37 -1.93", "Ru -5.36 -4.53 -1.99", "O 0.05 3.19 -0.83"]}, "run_times": ["the ground state of a slab in VASP, in PBEsol and then RPBE and then r²SCAN (82 atoms): 1,324 s on 16 vCPUs (AMD EPYC).", "a core hole of a slab in VASP, in PBEsol and then RPBE and then r²SCAN, 9 runs (82 atoms): 1,143 to 2,405 s each on 16 vCPUs (AMD EPYC, Intel Xeon)."]}